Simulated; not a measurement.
{"formula": "Fe4NiPt5", "space_group": "P4/mmm", "property": "electric field gradients and quadrupole couplings", "method": {"name": "r²SCAN", "program": "dft", "known_error": "These runs use the DFT code's usual PAW data, as the ground state did."}, "notes": ["The gradients are for atoms at rest. Vzz is the tensor's principal value of largest size. A site's number counts its element's sites in the structure's order.", "Spin–orbit coupling is left out, which can move the gradients at and beside Pt. In our tests it moved some heavy elements' by next to nothing, and Bi's in Bi₂Se₃ by over half.", "The gradients are those of the magnetic state, whose order, uneven filling of the orbitals or slight distortion can give a site a gradient or an asymmetry that the structure's symmetry forbids. Where it makes a site's atoms differ, the largest is given.", "The remaining notes are on the crystal's structure and ground state.", "r²SCAN puts the magnetic metals Cr, Fe and Co too low in energy beside many of their compounds, so one that has been made can seem unstable, most of all where that element is among its competing phases.", "r²SCAN can give a metal moments that are too large, or that the real one lacks, and can choose the wrong order."], "caution": "Some of these results are doubtful; see the notes after them.", "values": {"sites": {"Fe1": {"Vzz_1e21_V_per_m2": 2.26, "asymmetry": 0.0}, "Fe2": {"Vzz_1e21_V_per_m2": 2.69, "asymmetry": 0.0}, "Ni": {"Vzz_1e21_V_per_m2": null}, "Pt1": {"Vzz_1e21_V_per_m2": 8.38, "asymmetry": 0.0, "Vzz_axis": "along c"}, "Pt2": {"Vzz_1e21_V_per_m2": 8.27, "asymmetry": 0.0, "Vzz_axis": "along c"}, "Pt3": {"Vzz_1e21_V_per_m2": 7.32, "asymmetry": 0.0, "Vzz_axis": "along c"}}}, "structure": {"cell": {"a": 2.723, "c": 18.537}, "sites": [["Fe", "2g", 0, 0, 0.1974], ["Fe", "2g", 0, 0, 0.3992], ["Ni", "1a", 0, 0, 0], ["Pt", "1d", 0.5, 0.5, 0.5], ["Pt", "2h", 0.5, 0.5, 0.0973], ["Pt", "2h", 0.5, 0.5, 0.2983]], "relaxed_in": "r²SCAN", "starting_structure": "a calculated one from the Alexandria database"}, "ground_state": {"method": "r²SCAN", "program": "dft", "energy_above_hull_meV_per_atom": 31, "magnetic_order": "ferromagnetic"}, "notes_on_the_results": {"notes": ["In 10²¹ V/m², Vzz comes out as +0.31 (asymmetry 0.00) at Ni. That isn't given as a value, since it changes much with the k-points.", "At Pt1, a coarser mesh of k-points changes the gradient by 5%.", "At Pt3, a coarser mesh of k-points changes the gradient by 5%.", "By Löwdin's projections in the DFT code, Pt1's d orbitals hold 9.05 electrons, and dxy + dx²−y² − (dxz + dyz)/2 − dz² is −0.05, with z along the axis of Vzz; Pt2's d orbitals hold 9.05 electrons, and dxy + dx²−y² − (dxz + dyz)/2 − dz² is −0.07, with z along the axis of Vzz; Pt3's d orbitals hold 9.06 electrons, and dxy + dx²−y² − (dxz + dyz)/2 − dz² is −0.06, with z along the axis of Vzz. These counts move charge from anions to cations, so they compare only between sites with like neighbours, and to about 0.03 electron. A positive imbalance makes Vzz more positive, but uneven p orbitals, which aren't counted, often outweigh it.", "The gradient at Pt1, Pt2 and Pt3 is what is left of large parts that cancel.", "At Fe1 and Fe2, a coarser mesh of k-points may change the gradient by up to a quarter, or by 0.04 × 10²¹ V/m² where it is small.", "We haven't compared a gradient at Pt1, Pt2 and Pt3 with measurement, so the known error doesn't cover it."]}, "run_times": {"this_property": ["r²SCAN single point with electric field gradients (10 atoms, 2,700 k-points, spin-polarised): 2.0 min on 16 vCPUs (Intel Xeon).", "r²SCAN single point with electric field gradients on a coarser k-mesh as a check (10 atoms, 1,352 k-points, spin-polarised): 3.1 min on 4 vCPUs (Intel Xeon).", "r²SCAN single point (10 atoms, 676 k-points, spin-polarised): 47 s on 16 vCPUs (AMD EPYC).", "Together these used 56 vCPU-minutes."]}}